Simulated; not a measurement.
{"formula": "CaPd2Al", "space_group": "P6_3/mmc", "property": "relaxed structure and formation energy", "method": {"name": "r²SCAN", "program": "dft", "known_error": "On alloys and other crystals with few anions or none in our tests, it missed measured formation enthalpies by 0.05 eV per atom and volumes by 1.5% on average. Its competing phases and elements may have used any of our builds. Put on one zero, their energies agreed within 0.13 meV per atom in nine of ten, but about one magnetic run in fifty ended in another state."}, "notes": ["A learned potential took the relaxation's first steps, and DFT finished it. No distortion of lower symmetry was looked for, except any that an order of spins or orbitals brings, so the crystal may be unstable against one.", "The hull is built from a list of measured and predicted phases of these elements, in the same method. Most of those were relaxed by a learned potential and then loosely by DFT, which in a few left the potential's cell as it was.", "In our tests the cohesive energies of 22 transition metals missed by 0.4 eV per atom on average, and a compound carries its elements' errors in proportion.", "The states at the Fermi level are averaged over about 0.1 eV.", "The formation energy is relative to fcc Ca, fcc Pd (ferromagnetic in r²SCAN, unlike the real metal; the moments lower that metal by about 10 meV per Pd atom) and fcc Al."], "structure": {"cell": {"a": 4.32, "c": 9.635}, "sites": [["Ca", "2c", "1/3", "2/3", 0.25], ["Pd", "4f", "1/3", "2/3", 0.5657], ["Al", "2a", 0, 0, 0]], "relaxed_in": "r²SCAN", "before_relaxation": {"source": "a calculated one from the Alexandria database", "space_group": "P6_3/mmc", "cell": {"a": 4.338, "c": 9.729}, "sites": [["Ca", "2c", "1/3", "2/3", 0.25], ["Pd", "4f", "1/3", "2/3", 0.5678], ["Al", "2a", 0, 0, 0]]}}, "values": {"formation_energy_eV_per_atom": -0.803, "energy_above_hull_meV_per_atom": 50, "cohesive_energy_eV_per_atom": 4.27, "band_gap_eV": 0.0, "states_at_fermi_level_per_eV_per_atom": 0.39, "unenhanced_sommerfeld_coefficient_mJ_per_K2_per_mol_of_atoms": 0.92, "density_g_per_cm3": 5.97, "volume_Å3_per_atom": 19.46, "magnetic_order": "none", "dimensions_of_bonding": 3, "is_polar": false, "nearest_neighbours_Å": {"Pd–Al": 2.57, "Ca–Pd": 3.04}, "neighbours": {"Ca": "8 Pd (2 at 3.04 and 6 at 3.06 Å) and 6 Al at 3.47 Å", "Pd": "3 Al at 2.57 Å, 3 Pd at 2.80 Å and 4 Ca (1 at 3.04 and 3 at 3.06 Å)", "Al": "6 Pd at 2.57 Å and 6 Ca at 3.47 Å [distorted icosahedron]"}, "lowest_mixture_of_other_formulas": [{"formula": "Ca2Pd3Al", "space_group": "R-3m", "share_of_atoms": 0.5, "formation_energy_eV_per_atom": -0.818, "structure_is_from": "Alexandria"}, {"formula": "CaPd3Al2", "space_group": "Imma", "share_of_atoms": 0.5, "formation_energy_eV_per_atom": -0.888, "structure_is_from": "our own calculations"}], "energy_above_that_mixture_meV_per_atom": 50}, "notes_on_the_results": {"notes": ["Another structure of this formula, one built by analogy with a form of MgPd₂Al, in space group Fm-3m, lies 140 meV per atom above the crystal.", "No lower state came from starting with parallel spins."]}, "run_times": {"relaxation_and_ground_state": ["The learned potential PET-MAD, first guess at the structure, which DFT may not use (8 atoms): 14 s on 4 vCPUs (AMD EPYC).", "r²SCAN single point, 5 runs (8 atoms): from 6 s (256 k-points, light settings) to 11 s (256 k-points, spin-polarised, light settings) on 4 vCPUs (AMD EPYC), summing to 46 s.", "r²SCAN relaxation (8 atoms, 324 k-points, 5 steps): 15 s on 4 vCPUs (AMD EPYC).", "r²SCAN relaxation (8 atoms, 720 k-points, 6 steps): 9 s on 16 vCPUs (AMD EPYC).", "r²SCAN single point with band energies (8 atoms, 324 k-points, bands at 128 k-points): 22 s on 4 vCPUs (AMD EPYC).", "Together these used 8.9 vCPU-minutes."]}}